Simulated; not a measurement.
{"series": "Fluorite oxides, in a cell of 32 formula units, as a (001) film at 0% strain", "what_changes": "the host", "about": "These values are gathered from the members' own records, and the series may have further members that aren't given here. A pair of members is compared in the methods that have both. The methods disagree on it if two put it in opposite orders, each by more than any stated margin, and it's otherwise too close to tell if one is within that margin. Signs are counted likewise. A percentage is null where the mean size is within the margin. Agreement between methods doesn't show that they're right.", "quantities": [{"quantity": "the monoclinic (P2₁/c) phase's energy over that of the polar phase in the film's named orientation, in meV per formula unit", "methods_and_checks": ["DFT, from structures that the learned potential PET-MAD proposed. Each semilocal functional has its own relaxations, and any other method is a single point on those of r²SCAN+rVV10. A film is a bulk cell, strained from its own composition's stress-free polar phase. This phase takes its lowest orientation on that plane in r²SCAN+rVV10, while the polar one that it's set against isn't turned. The other methods mostly keep that orientation, which needn't be their lowest. The nearest checks against measurements follow, for r²SCAN+rVV10. The tetragonal phase's energy over the monoclinic's at 0 K, against the heats of that change in hot HfO2 and ZrO2: 28% too high on 2 values (mark 30%); the change is 98% off. This missed our marks. Whether the dopants with which one lab found a high remanent polarisation (Y, La, Sr, Ba, Nd, Sm and Er) favour polar over monoclinic HfO2, at 6.25%, more than those with a low one (Al, Ga, In, Mg, Co and Ni): 42 of 42 pairs go the right way. This met our marks. The order within either group wasn't tested. Which way HfO2's phases move with more Y, Sr, Ba, Mg or Ce, against experiment: 5 of 6 go the right way. This met our marks. The wrong one is Mg's."], "members": [{"member": "Hf0.5Zr0.5O2", "r²SCAN+rVV10": -34.3, "r²SCAN": -48.2, "PBEsol": -50.7, "LDA": -39.8, "HSE06": -55.8}, {"member": "HfO2", "r²SCAN+rVV10": -38.9, "r²SCAN": -53.4, "PBEsol": -54.6, "LDA": -44.7, "HSE06": -58.1, "RPA@r²SCAN": -38.0}, {"member": "ZrO2", "r²SCAN+rVV10": -30.3, "r²SCAN": -43.7, "PBEsol": -47.5, "LDA": -35.6, "HSE06": -52.7, "RPA@r²SCAN": -34.1}], "agreement": {"margin": 2.0, "all methods": {"on_each_member's_sign": {"agree": 3, "disagree": 0}, "on_each_pair's_order": {"agree": 3, "disagree": 0}}, "r²SCAN against r²SCAN+rVV10": {"on_each_member's_sign": {"agree": 3, "disagree": 0}, "on_each_pair's_order": {"agree": 3, "disagree": 0}, "mean_difference": -13.9, "mean_absolute_difference_as_percent_of_the_mean_size": 40.4, "mean_absolute_difference_in_changes_between_members_as_percent_of_their_mean_size": 12.8}, "PBEsol against r²SCAN+rVV10": {"on_each_member's_sign": {"agree": 3, "disagree": 0}, "on_each_pair's_order": {"agree": 3, "disagree": 0}, "mean_difference": -16.4, "mean_absolute_difference_as_percent_of_the_mean_size": 47.6, "mean_absolute_difference_in_changes_between_members_as_percent_of_their_mean_size": 17.4}, "LDA against r²SCAN+rVV10": {"on_each_member's_sign": {"agree": 3, "disagree": 0}, "on_each_pair's_order": {"agree": 3, "disagree": 0}, "mean_difference": -5.53, "mean_absolute_difference_as_percent_of_the_mean_size": 16.0, "mean_absolute_difference_in_changes_between_members_as_percent_of_their_mean_size": 5.8}, "HSE06 against r²SCAN+rVV10": {"on_each_member's_sign": {"agree": 3, "disagree": 0}, "on_each_pair's_order": {"agree": 3, "disagree": 0}, "mean_difference": -21.0, "mean_absolute_difference_as_percent_of_the_mean_size": 61.0, "mean_absolute_difference_in_changes_between_members_as_percent_of_their_mean_size": 37.2}, "RPA@r²SCAN against r²SCAN+rVV10": {"on_each_member's_sign": {"agree": 2, "disagree": 0}, "on_each_pair's_order": {"agree": 1, "disagree": 0}, "mean_difference": -1.45, "mean_absolute_difference_as_percent_of_the_mean_size": 6.8, "mean_absolute_difference_in_changes_between_members_as_percent_of_their_mean_size": 54.7}}}, {"quantity": "the tetragonal (P4₂/nmc) phase's energy over that of the polar phase in the film's named orientation, in meV per formula unit", "methods_and_checks": ["DFT, from structures that the learned potential PET-MAD proposed. Each semilocal functional has its own relaxations, and any other method is a single point on those of r²SCAN+rVV10. A film is a bulk cell, strained from its own composition's stress-free polar phase. This phase takes its lowest orientation on that plane in r²SCAN+rVV10, while the polar one that it's set against isn't turned. The other methods mostly keep that orientation, which needn't be their lowest. The nearest checks against measurements follow, for r²SCAN+rVV10. The tetragonal phase's energy over the monoclinic's at 0 K, against the heats of that change in hot HfO2 and ZrO2: 28% too high on 2 values (mark 30%); the change is 98% off. This missed our marks. Whether the dopants with which one lab found a high remanent polarisation (Y, La, Sr, Ba, Nd, Sm and Er) favour polar over monoclinic HfO2, at 6.25%, more than those with a low one (Al, Ga, In, Mg, Co and Ni): 42 of 42 pairs go the right way. This met our marks. The order within either group wasn't tested. Which way HfO2's phases move with more Y, Sr, Ba, Mg or Ce, against experiment: 5 of 6 go the right way. This met our marks. The wrong one is Mg's."], "members": [{"member": "Hf0.5Zr0.5O2", "r²SCAN+rVV10": 58.8, "r²SCAN": 60.0, "PBEsol": 56.3, "LDA": 49.5, "HSE06": 58.5}, {"member": "HfO2", "r²SCAN+rVV10": 85.8, "r²SCAN": 85.9, "PBEsol": 80.2, "LDA": 76.8, "HSE06": 81.2, "RPA@r²SCAN": 83.0}, {"member": "ZrO2", "r²SCAN+rVV10": 32.5, "r²SCAN": 34.5, "PBEsol": 32.9, "LDA": 22.7, "HSE06": 37.0, "RPA@r²SCAN": 35.2}], "agreement": {"margin": 2.0, "all methods": {"on_each_member's_sign": {"agree": 3, "disagree": 0}, "on_each_pair's_order": {"agree": 3, "disagree": 0}}, "r²SCAN against r²SCAN+rVV10": {"on_each_member's_sign": {"agree": 3, "disagree": 0}, "on_each_pair's_order": {"agree": 3, "disagree": 0}, "mean_difference": 1.1, "mean_absolute_difference_as_percent_of_the_mean_size": 1.9, "mean_absolute_difference_in_changes_between_members_as_percent_of_their_mean_size": 3.6}, "PBEsol against r²SCAN+rVV10": {"on_each_member's_sign": {"agree": 3, "disagree": 0}, "on_each_pair's_order": {"agree": 3, "disagree": 0}, "mean_difference": -2.57, "mean_absolute_difference_as_percent_of_the_mean_size": 4.8, "mean_absolute_difference_in_changes_between_members_as_percent_of_their_mean_size": 11.3}, "LDA against r²SCAN+rVV10": {"on_each_member's_sign": {"agree": 3, "disagree": 0}, "on_each_pair's_order": {"agree": 3, "disagree": 0}, "mean_difference": -9.37, "mean_absolute_difference_as_percent_of_the_mean_size": 15.9, "mean_absolute_difference_in_changes_between_members_as_percent_of_their_mean_size": 1.5}, "HSE06 against r²SCAN+rVV10": {"on_each_member's_sign": {"agree": 3, "disagree": 0}, "on_each_pair's_order": {"agree": 3, "disagree": 0}, "mean_difference": -0.133, "mean_absolute_difference_as_percent_of_the_mean_size": 5.3, "mean_absolute_difference_in_changes_between_members_as_percent_of_their_mean_size": 17.1}, "RPA@r²SCAN against r²SCAN+rVV10": {"on_each_member's_sign": {"agree": 2, "disagree": 0}, "on_each_pair's_order": {"agree": 1, "disagree": 0}, "mean_difference": -0.05, "mean_absolute_difference_as_percent_of_the_mean_size": 4.6, "mean_absolute_difference_in_changes_between_members_as_percent_of_their_mean_size": 10.3}}}, {"quantity": "the best-oriented polar phase's energy over that of the polar phase in the film's named orientation, in meV per formula unit", "methods_and_checks": ["DFT, from structures that the learned potential PET-MAD proposed. Each semilocal functional has its own relaxations, and any other method is a single point on those of r²SCAN+rVV10. A film is a bulk cell, strained from its own composition's stress-free polar phase. This phase takes its lowest orientation on that plane in r²SCAN+rVV10, while the polar one that it's set against isn't turned. The other methods mostly keep that orientation, which needn't be their lowest. The nearest checks against measurements follow, for r²SCAN+rVV10. The tetragonal phase's energy over the monoclinic's at 0 K, against the heats of that change in hot HfO2 and ZrO2: 28% too high on 2 values (mark 30%); the change is 98% off. This missed our marks. Whether the dopants with which one lab found a high remanent polarisation (Y, La, Sr, Ba, Nd, Sm and Er) favour polar over monoclinic HfO2, at 6.25%, more than those with a low one (Al, Ga, In, Mg, Co and Ni): 42 of 42 pairs go the right way. This met our marks. The order within either group wasn't tested. Which way HfO2's phases move with more Y, Sr, Ba, Mg or Ce, against experiment: 5 of 6 go the right way. This met our marks. The wrong one is Mg's."], "members": [{"member": "Hf0.5Zr0.5O2", "r²SCAN+rVV10": 0.0, "r²SCAN": 0.0, "PBEsol": 0.0, "LDA": 0.0, "HSE06": 0.0}, {"member": "HfO2", "r²SCAN+rVV10": 0.0, "r²SCAN": 0.0, "PBEsol": 0.0, "LDA": 0.0, "HSE06": 0.0, "RPA@r²SCAN": 0.0}, {"member": "ZrO2", "r²SCAN+rVV10": 0.0, "r²SCAN": 0.0, "PBEsol": 0.0, "LDA": 0.0, "HSE06": 0.0, "RPA@r²SCAN": 0.0}], "agreement": {"margin": 2.0, "all methods": {"on_each_member's_sign": {"agree": 0, "disagree": 0, "too_close_to_tell": 3}, "on_each_pair's_order": {"agree": 0, "disagree": 0, "too_close_to_tell": 3}}, "r²SCAN against r²SCAN+rVV10": {"on_each_member's_sign": {"agree": 0, "disagree": 0, "too_close_to_tell": 3}, "on_each_pair's_order": {"agree": 0, "disagree": 0, "too_close_to_tell": 3}, "mean_difference": 0.0, "mean_absolute_difference_as_percent_of_the_mean_size": null, "mean_absolute_difference_in_changes_between_members_as_percent_of_their_mean_size": null}, "PBEsol against r²SCAN+rVV10": {"on_each_member's_sign": {"agree": 0, "disagree": 0, "too_close_to_tell": 3}, "on_each_pair's_order": {"agree": 0, "disagree": 0, "too_close_to_tell": 3}, "mean_difference": 0.0, "mean_absolute_difference_as_percent_of_the_mean_size": null, "mean_absolute_difference_in_changes_between_members_as_percent_of_their_mean_size": null}, "LDA against r²SCAN+rVV10": {"on_each_member's_sign": {"agree": 0, "disagree": 0, "too_close_to_tell": 3}, "on_each_pair's_order": {"agree": 0, "disagree": 0, "too_close_to_tell": 3}, "mean_difference": 0.0, "mean_absolute_difference_as_percent_of_the_mean_size": null, "mean_absolute_difference_in_changes_between_members_as_percent_of_their_mean_size": null}, "HSE06 against r²SCAN+rVV10": {"on_each_member's_sign": {"agree": 0, "disagree": 0, "too_close_to_tell": 3}, "on_each_pair's_order": {"agree": 0, "disagree": 0, "too_close_to_tell": 3}, "mean_difference": 0.0, "mean_absolute_difference_as_percent_of_the_mean_size": null, "mean_absolute_difference_in_changes_between_members_as_percent_of_their_mean_size": null}, "RPA@r²SCAN against r²SCAN+rVV10": {"on_each_member's_sign": {"agree": 0, "disagree": 0, "too_close_to_tell": 2}, "on_each_pair's_order": {"agree": 0, "disagree": 0, "too_close_to_tell": 1}, "mean_difference": 0.0, "mean_absolute_difference_as_percent_of_the_mean_size": null, "mean_absolute_difference_in_changes_between_members_as_percent_of_their_mean_size": null}}}, {"quantity": "the polar phase's gap, in eV", "methods_and_checks": ["DFT, from structures that the learned potential PET-MAD proposed. Each semilocal functional has its own relaxations, and any other method is a single point on those of r²SCAN+rVV10. A film is a bulk cell, strained from its own composition's stress-free polar phase. The gap counts a defect's level. The nearest checks against measurements follow. The HSE06 gap, against a film of Hf0.5Zr0.5O2: 6% too high on 1 value (mark 10%). This met our marks."], "members": [{"member": "Hf0.5Zr0.5O2", "r²SCAN+rVV10": 4.58, "r²SCAN": 4.58, "PBEsol": 4.03, "LDA": 4.06, "HSE06": 5.72}, {"member": "HfO2", "r²SCAN+rVV10": 4.97, "r²SCAN": 4.98, "PBEsol": 4.38, "LDA": 4.37, "HSE06": 6.14, "G₀W₀@r²SCAN": 6.47}, {"member": "ZrO2", "r²SCAN+rVV10": 4.4, "r²SCAN": 4.4, "PBEsol": 3.87, "LDA": 3.9, "HSE06": 5.52, "G₀W₀@r²SCAN": 5.76}], "agreement": {"margin": 0.03, "all methods": {"on_each_member's_sign": {"agree": 3, "disagree": 0}, "on_each_pair's_order": {"agree": 3, "disagree": 0}}, "r²SCAN against r²SCAN+rVV10": {"on_each_member's_sign": {"agree": 3, "disagree": 0}, "on_each_pair's_order": {"agree": 3, "disagree": 0}, "mean_difference": 0.00333, "mean_absolute_difference_as_percent_of_the_mean_size": 0.1, "mean_absolute_difference_in_changes_between_members_as_percent_of_their_mean_size": 1.8}, "PBEsol against r²SCAN+rVV10": {"on_each_member's_sign": {"agree": 3, "disagree": 0}, "on_each_pair's_order": {"agree": 3, "disagree": 0}, "mean_difference": -0.557, "mean_absolute_difference_as_percent_of_the_mean_size": 12.0, "mean_absolute_difference_in_changes_between_members_as_percent_of_their_mean_size": 10.5}, "LDA against r²SCAN+rVV10": {"on_each_member's_sign": {"agree": 3, "disagree": 0}, "on_each_pair's_order": {"agree": 3, "disagree": 0}, "mean_difference": -0.54, "mean_absolute_difference_as_percent_of_the_mean_size": 11.6, "mean_absolute_difference_in_changes_between_members_as_percent_of_their_mean_size": 17.5}, "HSE06 against r²SCAN+rVV10": {"on_each_member's_sign": {"agree": 3, "disagree": 0}, "on_each_pair's_order": {"agree": 3, "disagree": 0}, "mean_difference": 1.14, "mean_absolute_difference_as_percent_of_the_mean_size": 24.6, "mean_absolute_difference_in_changes_between_members_as_percent_of_their_mean_size": 8.8}, "G₀W₀@r²SCAN against r²SCAN+rVV10": {"on_each_member's_sign": {"agree": 2, "disagree": 0}, "on_each_pair's_order": {"agree": 1, "disagree": 0}, "mean_difference": 1.43, "mean_absolute_difference_as_percent_of_the_mean_size": 30.5, "mean_absolute_difference_in_changes_between_members_as_percent_of_their_mean_size": 24.6}}}, {"quantity": "the barrier to uniform reversal by the tetragonal structure, in meV per formula unit", "methods_and_checks": ["DFT, from structures that the learned potential PET-MAD proposed. Each semilocal functional has its own relaxations, and any other method is a single point on those of r²SCAN+rVV10. A film is a bulk cell, strained from its own composition's stress-free polar phase. A barrier is its top over the starting state, so it leaves out the larger climb from any lower structure on the way. Barriers have no measured values. The nearest checks against measurements follow, for r²SCAN+rVV10. The steepest slope of a uniform reversal's energy against its polarisation, on the route where it's least, against the coercive fields along c of (111) HfO2 films with Ce, Y or Zr: 7.7 times as large on 5 values (mark 50%). This missed our marks. Films switch by nuclei and moving walls."], "members": [{"member": "Hf0.5Zr0.5O2", "r²SCAN+rVV10": 64.5, "r²SCAN": 63.1, "PBEsol": 61.8, "LDA": 60.5, "HSE06": 61.9}, {"member": "HfO2", "r²SCAN+rVV10": 88.6, "r²SCAN": 87.1, "PBEsol": 82.9, "LDA": 83.2, "HSE06": 83.3, "RPA@r²SCAN": 88.2}, {"member": "ZrO2", "r²SCAN+rVV10": 44.1, "r²SCAN": 42.4, "PBEsol": 43.7, "LDA": 42.1, "HSE06": 42.5, "RPA@r²SCAN": 48.1}], "agreement": {"margin": 2.0, "all methods": {"on_each_member's_sign": {"agree": 3, "disagree": 0}, "on_each_pair's_order": {"agree": 3, "disagree": 0}}, "r²SCAN against r²SCAN+rVV10": {"on_each_member's_sign": {"agree": 3, "disagree": 0}, "on_each_pair's_order": {"agree": 3, "disagree": 0}, "mean_difference": -1.53, "mean_absolute_difference_as_percent_of_the_mean_size": 2.3, "mean_absolute_difference_in_changes_between_members_as_percent_of_their_mean_size": 0.7}, "PBEsol against r²SCAN+rVV10": {"on_each_member's_sign": {"agree": 3, "disagree": 0}, "on_each_pair's_order": {"agree": 3, "disagree": 0}, "mean_difference": -2.93, "mean_absolute_difference_as_percent_of_the_mean_size": 4.5, "mean_absolute_difference_in_changes_between_members_as_percent_of_their_mean_size": 11.9}, "LDA against r²SCAN+rVV10": {"on_each_member's_sign": {"agree": 3, "disagree": 0}, "on_each_pair's_order": {"agree": 3, "disagree": 0}, "mean_difference": -3.8, "mean_absolute_difference_as_percent_of_the_mean_size": 5.8, "mean_absolute_difference_in_changes_between_members_as_percent_of_their_mean_size": 7.6}, "HSE06 against r²SCAN+rVV10": {"on_each_member's_sign": {"agree": 3, "disagree": 0}, "on_each_pair's_order": {"agree": 3, "disagree": 0}, "mean_difference": -3.17, "mean_absolute_difference_as_percent_of_the_mean_size": 4.8, "mean_absolute_difference_in_changes_between_members_as_percent_of_their_mean_size": 8.3}, "RPA@r²SCAN against r²SCAN+rVV10": {"on_each_member's_sign": {"agree": 2, "disagree": 0}, "on_each_pair's_order": {"agree": 1, "disagree": 0}, "mean_difference": 1.8, "mean_absolute_difference_as_percent_of_the_mean_size": 3.3, "mean_absolute_difference_in_changes_between_members_as_percent_of_their_mean_size": 9.9}}}, {"quantity": "the barrier to uniform reversal across the cation planes, in meV per formula unit", "methods_and_checks": ["DFT, from structures that the learned potential PET-MAD proposed. Each semilocal functional has its own relaxations, and any other method is a single point on those of r²SCAN+rVV10. A film is a bulk cell, strained from its own composition's stress-free polar phase. A barrier is its top over the starting state, so it leaves out the larger climb from any lower structure on the way. Barriers have no measured values. The nearest checks against measurements follow, for r²SCAN+rVV10. The steepest slope of a uniform reversal's energy against its polarisation, on the route where it's least, against the coercive fields along c of (111) HfO2 films with Ce, Y or Zr: 7.7 times as large on 5 values (mark 50%). This missed our marks. Films switch by nuclei and moving walls."], "members": [{"member": "Hf0.5Zr0.5O2", "r²SCAN+rVV10": 150.5, "r²SCAN": 164.5, "PBEsol": 154.6, "LDA": 150.6, "HSE06": 183.8}, {"member": "HfO2", "r²SCAN+rVV10": 169.9, "r²SCAN": 184.3, "PBEsol": 172.6, "LDA": 168.7, "HSE06": 202.0, "RPA@r²SCAN": 181.5}, {"member": "ZrO2", "r²SCAN+rVV10": 131.6, "r²SCAN": 145.5, "PBEsol": 137.2, "LDA": 133.0, "HSE06": 166.8, "RPA@r²SCAN": 146.4}], "agreement": {"margin": 2.0, "all methods": {"on_each_member's_sign": {"agree": 3, "disagree": 0}, "on_each_pair's_order": {"agree": 3, "disagree": 0}}, "r²SCAN against r²SCAN+rVV10": {"on_each_member's_sign": {"agree": 3, "disagree": 0}, "on_each_pair's_order": {"agree": 3, "disagree": 0}, "mean_difference": 14.1, "mean_absolute_difference_as_percent_of_the_mean_size": 9.4, "mean_absolute_difference_in_changes_between_members_as_percent_of_their_mean_size": 1.3}, "PBEsol against r²SCAN+rVV10": {"on_each_member's_sign": {"agree": 3, "disagree": 0}, "on_each_pair's_order": {"agree": 3, "disagree": 0}, "mean_difference": 4.13, "mean_absolute_difference_as_percent_of_the_mean_size": 2.7, "mean_absolute_difference_in_changes_between_members_as_percent_of_their_mean_size": 7.6}, "LDA against r²SCAN+rVV10": {"on_each_member's_sign": {"agree": 3, "disagree": 0}, "on_each_pair's_order": {"agree": 3, "disagree": 0}, "mean_difference": 0.1, "mean_absolute_difference_as_percent_of_the_mean_size": 0.6, "mean_absolute_difference_in_changes_between_members_as_percent_of_their_mean_size": 6.8}, "HSE06 against r²SCAN+rVV10": {"on_each_member's_sign": {"agree": 3, "disagree": 0}, "on_each_pair's_order": {"agree": 3, "disagree": 0}, "mean_difference": 33.5, "mean_absolute_difference_as_percent_of_the_mean_size": 22.3, "mean_absolute_difference_in_changes_between_members_as_percent_of_their_mean_size": 8.1}, "RPA@r²SCAN against r²SCAN+rVV10": {"on_each_member's_sign": {"agree": 2, "disagree": 0}, "on_each_pair's_order": {"agree": 1, "disagree": 0}, "mean_difference": 13.2, "mean_absolute_difference_as_percent_of_the_mean_size": 8.8, "mean_absolute_difference_in_changes_between_members_as_percent_of_their_mean_size": 8.4}}}, {"quantity": "the barrier on the lowest free path found, in meV per formula unit", "methods_and_checks": ["DFT, from structures that the learned potential PET-MAD proposed. Each semilocal functional has its own relaxations, and any other method is a single point on those of r²SCAN+rVV10. A film is a bulk cell, strained from its own composition's stress-free polar phase. A barrier is its top over the starting state, so it leaves out the larger climb from any lower structure on the way. On a free path the rows of atoms needn't reverse in step, so its barrier depends on the cell's size. The main method is r²SCAN+rVV10. The other methods have only the saddle that is highest in the main one. Barriers have no measured values. The nearest checks against measurements follow, for r²SCAN+rVV10. The steepest slope of a uniform reversal's energy against its polarisation, on the route where it's least, against the coercive fields along c of (111) HfO2 films with Ce, Y or Zr: 7.7 times as large on 5 values (mark 50%). This missed our marks. Films switch by nuclei and moving walls."], "members": [{"member": "Hf0.5Zr0.5O2", "r²SCAN+rVV10": 35.5, "r²SCAN": 36.3, "PBEsol": 32.4, "LDA": 34.7, "HSE06": 38.9}, {"member": "HfO2", "r²SCAN+rVV10": 38.2, "r²SCAN": 38.5, "PBEsol": 34.8, "LDA": 37.0, "HSE06": 40.7}, {"member": "ZrO2", "r²SCAN+rVV10": 33.6, "r²SCAN": 34.6, "PBEsol": 30.7, "LDA": 32.9, "HSE06": 37.9}], "agreement": {"margin": 2.0, "all methods": {"on_each_member's_sign": {"agree": 3, "disagree": 0}, "on_each_pair's_order": {"agree": 1, "disagree": 0, "too_close_to_tell": 2}}, "r²SCAN against r²SCAN+rVV10": {"on_each_member's_sign": {"agree": 3, "disagree": 0}, "on_each_pair's_order": {"agree": 2, "disagree": 0, "too_close_to_tell": 1}, "mean_difference": 0.7, "mean_absolute_difference_as_percent_of_the_mean_size": 2.0, "mean_absolute_difference_in_changes_between_members_as_percent_of_their_mean_size": 15.2}, "PBEsol against r²SCAN+rVV10": {"on_each_member's_sign": {"agree": 3, "disagree": 0}, "on_each_pair's_order": {"agree": 2, "disagree": 0, "too_close_to_tell": 1}, "mean_difference": -3.13, "mean_absolute_difference_as_percent_of_the_mean_size": 8.8, "mean_absolute_difference_in_changes_between_members_as_percent_of_their_mean_size": 10.9}, "LDA against r²SCAN+rVV10": {"on_each_member's_sign": {"agree": 3, "disagree": 0}, "on_each_pair's_order": {"agree": 2, "disagree": 0, "too_close_to_tell": 1}, "mean_difference": -0.9, "mean_absolute_difference_as_percent_of_the_mean_size": 2.5, "mean_absolute_difference_in_changes_between_members_as_percent_of_their_mean_size": 10.9}, "HSE06 against r²SCAN+rVV10": {"on_each_member's_sign": {"agree": 3, "disagree": 0}, "on_each_pair's_order": {"agree": 1, "disagree": 0, "too_close_to_tell": 2}, "mean_difference": 3.4, "mean_absolute_difference_as_percent_of_the_mean_size": 9.5, "mean_absolute_difference_in_changes_between_members_as_percent_of_their_mean_size": 39.1}}}, {"quantity": "the polarisation that reverses by the tetragonal structure, in μC/cm²", "methods_and_checks": ["DFT, from structures that the learned potential PET-MAD proposed. Each semilocal functional has its own relaxations, and any other method is a single point on those of r²SCAN+rVV10. A film is a bulk cell, strained from its own composition's stress-free polar phase. The nearest checks against measurements follow, for r²SCAN+rVV10. The polarisation by the tetragonal route, against spontaneous ones inferred from Y-doped HfO2 films: 12% off on 3 values (mark 20%). This met our marks. That polarisation, against √3 times the remanent one of (111) HfO2 films with Ce, Y or Zr: 2.1 times as large on 5 values (mark 20%); the changes are 46% off; 2 of 2 go the right way. This missed our marks. A remanent value counts only the part of a film that is polar and switches."], "members": [{"member": "Hf0.5Zr0.5O2", "r²SCAN+rVV10": 53.8, "r²SCAN": 52.0, "PBEsol": 54.5, "LDA": 56.6}, {"member": "HfO2", "r²SCAN+rVV10": 54.0, "r²SCAN": 52.1, "PBEsol": 54.4, "LDA": 56.8}, {"member": "ZrO2", "r²SCAN+rVV10": 53.7, "r²SCAN": 51.7, "PBEsol": 54.5, "LDA": 56.4}], "agreement": {"margin": 0.3, "all methods": {"on_each_member's_sign": {"agree": 3, "disagree": 0}, "on_each_pair's_order": {"agree": 0, "disagree": 0, "too_close_to_tell": 3}}, "r²SCAN against r²SCAN+rVV10": {"on_each_member's_sign": {"agree": 3, "disagree": 0}, "on_each_pair's_order": {"agree": 0, "disagree": 0, "too_close_to_tell": 3}, "mean_difference": -1.9, "mean_absolute_difference_as_percent_of_the_mean_size": 3.5, "mean_absolute_difference_in_changes_between_members_as_percent_of_their_mean_size": null}, "PBEsol against r²SCAN+rVV10": {"on_each_member's_sign": {"agree": 3, "disagree": 0}, "on_each_pair's_order": {"agree": 0, "disagree": 0, "too_close_to_tell": 3}, "mean_difference": 0.633, "mean_absolute_difference_as_percent_of_the_mean_size": 1.2, "mean_absolute_difference_in_changes_between_members_as_percent_of_their_mean_size": null}, "LDA against r²SCAN+rVV10": {"on_each_member's_sign": {"agree": 3, "disagree": 0}, "on_each_pair's_order": {"agree": 0, "disagree": 0, "too_close_to_tell": 3}, "mean_difference": 2.77, "mean_absolute_difference_as_percent_of_the_mean_size": 5.1, "mean_absolute_difference_in_changes_between_members_as_percent_of_their_mean_size": null}}}, {"quantity": "the polarisation that reverses across the cation planes, in μC/cm²", "methods_and_checks": ["DFT, from structures that the learned potential PET-MAD proposed. Each semilocal functional has its own relaxations, and any other method is a single point on those of r²SCAN+rVV10. A film is a bulk cell, strained from its own composition's stress-free polar phase. The nearest checks against measurements follow, for r²SCAN+rVV10. The polarisation by the tetragonal route, against spontaneous ones inferred from Y-doped HfO2 films: 12% off on 3 values (mark 20%). This met our marks. That polarisation, against √3 times the remanent one of (111) HfO2 films with Ce, Y or Zr: 2.1 times as large on 5 values (mark 20%); the changes are 46% off; 2 of 2 go the right way. This missed our marks. A remanent value counts only the part of a film that is polar and switches."], "members": [{"member": "Hf0.5Zr0.5O2", "r²SCAN+rVV10": 67.3, "r²SCAN": 68.5, "PBEsol": 66.9, "LDA": 66.8}, {"member": "HfO2", "r²SCAN+rVV10": 68.1, "r²SCAN": 69.3, "PBEsol": 67.7, "LDA": 67.4}, {"member": "ZrO2", "r²SCAN+rVV10": 66.4, "r²SCAN": 67.8, "PBEsol": 66.2, "LDA": 66.1}], "agreement": {"margin": 0.3, "all methods": {"on_each_member's_sign": {"agree": 3, "disagree": 0}, "on_each_pair's_order": {"agree": 3, "disagree": 0}}, "r²SCAN against r²SCAN+rVV10": {"on_each_member's_sign": {"agree": 3, "disagree": 0}, "on_each_pair's_order": {"agree": 3, "disagree": 0}, "mean_difference": 1.27, "mean_absolute_difference_as_percent_of_the_mean_size": 1.9, "mean_absolute_difference_in_changes_between_members_as_percent_of_their_mean_size": 11.8}, "PBEsol against r²SCAN+rVV10": {"on_each_member's_sign": {"agree": 3, "disagree": 0}, "on_each_pair's_order": {"agree": 3, "disagree": 0}, "mean_difference": -0.333, "mean_absolute_difference_as_percent_of_the_mean_size": 0.5, "mean_absolute_difference_in_changes_between_members_as_percent_of_their_mean_size": 11.8}, "LDA against r²SCAN+rVV10": {"on_each_member's_sign": {"agree": 3, "disagree": 0}, "on_each_pair's_order": {"agree": 3, "disagree": 0}, "mean_difference": -0.5, "mean_absolute_difference_as_percent_of_the_mean_size": 0.7, "mean_absolute_difference_in_changes_between_members_as_percent_of_their_mean_size": 23.5}}}]}